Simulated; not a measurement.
{"formula": "NiPd12Pt3", "space_group": "P4/mmm", "property": "magnetic ground state among collinear orders", "method": {"name": "r²SCAN", "program": "dft", "known_error": "On metals of V to Ni other than oxides and halides in our tests, it told rightly whether a magnet has a net moment or is an antiferromagnet in 82 of 96, made strong magnets' net moments 14% too large on average, and gave moments to 13 of 22 that have no magnetic order. Its competing phases and elements may have used any of our builds. Put on one zero, their energies agreed within 0.13 meV per atom in nine of ten, but about one magnetic run in fifty ended in another state."}, "notes": ["The moments are spins alone, and a site's is that within a sphere whose radius is about 0.4 of its atom's shortest bond.", "A label such as Pd1 counts that element's sites, in the structure's order.", "The values with spin–orbit coupling rest on a further run, with no atom moved and the spins started along c. All the others leave it out.", "Moments that are too large can reverse the polarisation's sign, as they do in iron.", "In our tests r²SCAN made most magnetic metals' net moments too large, a few by over half. A weak moment can be several times too large, and even a large one may not be real."], "caution": "Some of these results are doubtful; see the notes after them.", "structure": {"cell": {"a": 3.892, "c": 15.61}, "sites": [["Ni", "1a", 0, 0, 0], ["Pd", "1c", 0.5, 0.5, 0], ["Pd", "1d", 0.5, 0.5, 0.5], ["Pd", "2h", 0.5, 0.5, 0.2459], ["Pd", "4i", 0, 0.5, 0.1192], ["Pd", "4i", 0, 0.5, 0.3734], ["Pt", "1b", 0, 0, 0.5], ["Pt", "2g", 0, 0, 0.2472]], "relaxed_in": "r²SCAN", "starting_structure": "a calculated one from the Alexandria database"}, "values": {"magnetic_order": "ferromagnetic", "kind_of_order_is_decided_in_this_method": true, "net_moment_μB_per_formula_unit": 6.71, "magnetisation_T": 0.33, "site_moments_μB": {"Ni": 1.16, "Pd1": 0.43, "Pd2": 0.35, "Pd3": 0.33, "Pd4": 0.39, "Pd5": 0.4, "Pt1": 0.47, "Pt2": 0.4}, "spin_polarisation_at_fermi_level_percent": -51, "with_spin_orbit": {"sizes_of_spin_moments_μB": {"Ni": 1.14, "Pd": {"from": 0.24, "to": 0.38}, "Pt": 0.27}, "net_spin_moment_μB_per_formula_unit": 5.2}, "without_it_on_the_same_k_points": {"sizes_of_spin_moments_μB": {"Ni": 1.15, "Pd": 0.37, "Pt": 0.39}, "net_spin_moment_μB_per_formula_unit": 6.4}, "list_of_orders": [{"order": "parallel spins", "energy_meV_per_magnetic_atom": 0}, {"order": "another order (no moment on Pt)", "energy_meV_per_magnetic_atom": 31}, {"order": "spins opposed in all of the Ni–Ni pairs at 3.90 Å (no moment on Pd and no moment on Pt)", "energy_meV_per_magnetic_atom": 159}, {"order": "spins opposed in half of the Ni–Ni pairs at 3.90 Å (no moment on Pd and no moment on Pt)", "energy_meV_per_magnetic_atom": 173}]}, "ground_state": {"method": "r²SCAN", "program": "dft", "energy_above_hull_meV_per_atom": 28}, "notes_on_the_results": {"notes": ["By their coarse meshes of k-points, the list's energies can be several meV off.", "The polarisation is averaged over about 0.1 eV, and is negative since it favours the minority spin.", "This is the lowest state found from 14 collinear starts. The list's distances and energies, per Ni, are from rougher runs with fewer k-points, on the structure relaxed from parallel spins. With the two compared states relaxed and with the full k-points, the best other state lies 49 meV per Ni higher. Most of the moment lies outside the spheres of the atoms that count as magnetic, so these energies aren't couplings between those atoms' spins. The list leaves out the state without moments, which lies at +353."]}}